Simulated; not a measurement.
{"formula": "FeCrO4F", "space_group": "C2/c", "property": "magnetocrystalline anisotropy and orbital moments", "method": {"name": "r²SCAN with spin–orbit coupling, in the projected form, by second variation, without the spins' canting", "program": "dft", "known_error": "On insulators with first-row d³ or high-spin d⁵ ions in our tests, it missed the measured anisotropy by up to 0.35 meV per magnetic atom. On eight of those in the DFT code, second variation missed by up to 0.13 meV, which was half of that crystal's measured value, and gave the wrong sign for one with a tiny anisotropy. r²SCAN has no unique form for spins that can tilt. On 60 random magnets with small cells, in the DFT code but with older PAW data and coarser k-meshes, the spin–orbit part in its multicollinear form, which we trust less, differed from the projected form's by a median of 21%, and had the other sign for 6."}, "notes": ["In the calculated order, spins are opposed in all of the Fe–Fe pairs at 3.75 Å and in none at 5.31 Å. The real crystal's pattern can be another.", "The anisotropy is for 0 K, and includes the dipolar energy. We haven't tested the orbital moments against measurements.", "An element's sites are numbered as they come in the structure.", "The remaining notes are on the crystal's structure and ground state.", "In our tests on oxides, the gap in r²SCAN with a U missed measured ones by 0.5 eV on average, and was about as often too wide as too narrow.", "r²SCAN+U can choose the wrong magnetic order, or give one to a crystal that really has none."], "caution": "Some of these results are doubtful; see the notes after them.", "structure": {"cell": {"a": 7.65, "b": 7.434, "c": 7.507, "beta": 119.99}, "sites": [["Fe", "4a", 0, 0, 0], ["Cr", "4e", 0, 0.3853, 0.25], ["O", "8f", 0.0124, 0.2562, 0.4327], ["O", "8f", 0.2019, 0.4875, 0.8434], ["F", "4e", 0, 0.9299, 0.25]], "relaxed_in": "r²SCAN+U (U = 2.5 eV on Fe and 1 eV on Cr)", "starting_structure": "a calculated one from the Open Quantum Materials Database"}, "values": {"anisotropy_constant_MJ_per_m3": 0.041, "anisotropy_energy_meV_per_magnetic_atom": 0.024, "easy_axis": "[1 0 0.62]", "hard_axis": "[−0.15 0 1]", "direction_is_clear_of_the_known_error": false, "orbital_moments_μB": {"spins along [1 0 0.62]": {"Fe": 0.014}, "spins along b": {"Fe": 0.014}}}, "ground_state": {"method": "r²SCAN+U", "program": "dft", "energy_above_hull_meV_per_atom": 0, "magnetic_order": "antiferromagnetic"}, "notes_on_the_results": {"notes": ["Spin–orbit coupling is added to the collinear state by second variation. In r²SCAN the spin moments within atomic spheres are Fe ±3.87, O2 ±0.06, O1 ±0.04 μB. This calculation leaves out the U, so its moments and gap differ from the ground state's. Without spin–orbit coupling, and on a rough k-mesh, the gap is about 1.7 eV.", "The easiest direction comes out as [1 0 0.62]. Spins along b cost 0.0239 meV per magnetic atom more, and along [−0.15 0 1], the hardest, 0.1393. The barrier between the first two is K = 0.041 MJ/m³, to within about 0.001 from the k-points and their smearing. K is less than semilocal functionals usually miss by in an insulator, so which direction is easier isn't settled.", "In meV per magnetic atom, the energy along b less that along [1 0 0.62] is made of +0.0222 from spin–orbit coupling in second variation and +0.0017 from the dipolar fields between the atoms (without a sample's shape). Half the change in each element's spin–orbit energy is Fe +0.0294, Cr −0.0075, O −0.0043, F +0.0055. That splits what two elements cause together equally between them, and would add up to the first part if second order were exact.", "Orbital moments are means over a site's atoms, projected on orthogonalised (Löwdin) atomic orbitals, in second variation, and positive where parallel to the atom's spin.", "The dipolar part is summed over the spin density of the run without spin–orbit coupling. It leaves out each atom's field on itself, taking an atom to be all the points that lie nearest to it. With touching spheres as the atoms, it would be +0.0009 meV per magnetic atom, in place of +0.0017.", "In its projected form, r²SCAN sees the spin density only along the direction that is being tested, so a tilt of the spins away from that direction has no exchange field. Symmetry lets the spins cant when they lie along some of these directions. The projected form leaves out the energy of that canting, which can exceed the whole anisotropy, and reverse its sign. Second variation in the multicollinear form, which includes canting but can also give an ion a false anisotropy, above all one of spin ½, would make the whole energy along b less that along [1 0 0.62] +0.044 meV per magnetic atom, in place of +0.024.", "The finest k-mesh has 216 points, with a smearing of 0.05 eV. The directions are compared by their free energies at that smearing. The PAW data and the cutoff, of 627 eV, are the defaults of the DFT code.", "The remaining notes are on the crystal's structure and ground state.", "The crystal's relaxation began in space group P-1 with 14 atoms in the primitive cell, and ended within 0.03 Å of the higher symmetry of space group C2/c."]}, "run_times": {"this_property": ["r²SCAN single point (28 atoms, 3×3×3 k-mesh, spin-polarised): 55 s on 8 vCPUs (Intel Xeon).", "NumPy and SciPy, dipolar sum over the spin density: 26 s on 8 vCPUs (Intel Xeon).", "r²SCAN single point with force-theorem magnetic anisotropy, continued from the converged state, 2 runs (28 atoms, 3×3×3 k-mesh, 6×6×6 k-mesh for the non-self-consistent bands, spin-polarised): 7.8 to 8.9 min each on 8 vCPUs (Intel Xeon).", "Together these used 2.4 vCPU-hours."]}}